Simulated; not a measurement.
{"formula": "Co3Cr4(PO4)6", "space_group": "P-1", "property": "magnetic ground state among collinear orders", "method": {"name": "r²SCAN+U (U = 2.3 eV on Co and 1 eV on Cr)", "program": "dft", "known_error": "On oxides and halides with a U in our tests, it told rightly whether a magnet has a net moment or is an antiferromagnet in 158 of 184, missed measured ordered moments by 0.3 μB on average, and gave an order to 10 of 11 that really have none. Its competing phases and elements may have used one too. Put on one zero, their energies agreed within 0.13 meV per atom in nine of ten, but about one magnetic run in fifty ended in another state."}, "notes": ["The moments are spins alone, and a site's is that within a sphere whose radius is about 0.4 of its atom's shortest bond.", "A label such as Co1 counts that element's sites, in the structure's order.", "In our tests on oxides, the gap in r²SCAN with a U missed measured ones by 0.5 eV on average, and was about as often too wide as too narrow."], "caution": "Some of these results are doubtful; see the notes after them.", "structure": {"cell": {"a": 6.296, "b": 7.875, "c": 9.274, "alpha": 105.27, "beta": 108.17, "gamma": 101.89}, "sites": [["Co", "1a", 0, 0, 0], ["Co", "2i", 0.2982, 0.814, 0.2956], ["Cr", "2i", 0.05, 0.7155, 0.5233], ["Cr", "2i", 0.3807, 0.4586, 0.1086], ["P", "2i", 0.0953, 0.5963, 0.8337], ["P", "2i", 0.22, 0.1462, 0.7655], ["P", "2i", 0.3905, 0.2352, 0.3665], ["O", "2i", 0.0083, 0.1847, 0.6544], ["O", "2i", 0.0714, 0.548, 0.6543], ["O", "2i", 0.1212, 0.7925, 0.9171], ["O", "2i", 0.1204, 0.5351, 0.16], ["O", "2i", 0.2076, 0.9467, 0.7028], ["O", "2i", 0.2205, 0.2003, 0.9399], ["O", "2i", 0.2474, 0.2875, 0.4652], ["O", "2i", 0.2657, 0.0374, 0.2373], ["O", "2i", 0.3159, 0.5428, 0.9185], ["O", "2i", 0.3709, 0.7595, 0.5087], ["O", "2i", 0.4459, 0.3699, 0.283], ["O", "2i", 0.4517, 0.2679, 0.7693]], "relaxed_in": "r²SCAN+U (U = 2.3 eV on Co and 1 eV on Cr)", "starting_structure": "a calculated one from the Materials Project"}, "values": {"magnetic_order": "antiferromagnetic", "kind_of_order_is_decided_in_this_method": true, "net_moment_μB_per_formula_unit": 0.0, "site_moments_μB": {"Co1": [2.62, -2.62], "Co2": [2.58, -2.58], "Cr1": [2.38, -2.38], "Cr2": [2.36, -2.36], "O4": [0.03, -0.03]}, "list_of_orders": [{"order": "the ground state's order (spins opposed in all of the Cr2–Cr2 pairs at 3.01 Å, all of the Co2–Cr2 pairs at 3.12 Å, none of the Co2–Cr1 pairs at 3.15 Å and all of the Co1–Cr2 pairs at 3.58 Å)", "energy_meV_per_magnetic_atom": -6.8}, {"order": "spins opposed in all of the Cr2–Cr2 pairs at 3.01 Å, none of the Co2–Cr2 pairs at 3.12 Å, all of the Co2–Cr1 pairs at 3.15 Å and all of the Co1–Cr2 pairs at 3.58 Å", "energy_meV_per_magnetic_atom": -5.5}, {"order": "spins opposed in all of the Cr2–Cr2 pairs at 3.01 Å, all of the Co2–Cr2 pairs at 3.12 Å, all of the Co2–Cr1 pairs at 3.15 Å and all of the Co1–Cr2 pairs at 3.58 Å", "energy_meV_per_magnetic_atom": -5.5}, {"order": "Co opposed to Cr (spins opposed in none of the Cr2–Cr2 pairs at 3.01 Å, all of the Co2–Cr2 pairs at 3.12 Å, all of the Co2–Cr1 pairs at 3.15 Å and all of the Co1–Cr2 pairs at 3.58 Å)", "energy_meV_per_magnetic_atom": -3.4}, {"order": "parallel spins", "energy_meV_per_magnetic_atom": 0}]}, "ground_state": {"method": "r²SCAN+U", "program": "dft", "energy_above_hull_meV_per_atom": 0}, "notes_on_the_results": {"notes": ["By their coarse meshes of k-points, the list's energies can be several meV off.", "Spins are opposed in all of the Cr2–Cr2 pairs at 2.99 Å and in all of the Co2–Cr2 pairs at 3.12 Å.", "This is the lowest state found from 51 collinear starts. The list's distances and energies, per Co or Cr atom, are from rougher runs with fewer k-points, on the structure relaxed from parallel spins. With the two compared states relaxed and with the full k-points, this state lies 7.2 meV per Co or Cr atom below parallel spins. The list leaves out further states, from −5.4 up.", "The electrons with a U may settle in several states, and this is the lowest that a search found in this cell."]}}